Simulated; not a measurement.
{"kind": "the pinning of a ferroelectric domain wall by a point defect", "material": "AlN", "phase": "wurtzite (P6₃mc), whose non-polar parent has flat hexagonal layers. That phase is assumed, and needn't be the stable one, nor switch in practice", "condition": "on its own relaxed lattice", "wall": "180° wall on (21-30), an IDB* with a kink every 2½ cells, whose step moves those kinks", "defect": "Be in place of Al, with a charge of −1", "site": "at (0.333, 0.667, 0) of the non-polar parent's cell", "method": "Plane-wave PAW DFT at 0 K, with no applied field and no zero-point energy, in our DFT code, whose builds are named with the runs below. The main method is r²SCAN+rVV10, on whose forces the structures were relaxed. The periodic cell has 216 sites and two walls, and is 27 Å long. Its vectors are held at the clean cell's, midway through a step. The defect repeats every 8.2 Å along the wall, one to 82 Å², and every energy is for that area. A uniform background balances its charge, with no correction. Its images make a charged sheet, whose field can attract a wall that is more polarisable than a domain. One wall was put at 8 places, 1.0 Å apart. At each, the defect began on its own site, wherever the switching had carried that, and its diffusion wasn't searched. Deep in a domain the defect lies 8.5 Å or more from either wall. Each time DFT relaxed it, the learned potential PET-MAD then relaxed 11 shaken copies, and DFT tried the lowest other forms that it found, and those from the wall's other places, if any. A wall's stated distance leaves out any slide or lean of under a fifth of a step. At its lowest place, the host's moves and any empty site count from a clean cell whose wall lies only about there, which can shift them by 0.1 Å or more. A climbing elastic band joins each place to the next. It began on the clean wall's path, and on another too where PET-MAD found a lower one from other orders of the moving rows. The values in r²SCAN, PBEsol, LDA and HSE06 are single points on the main method's structures, stretched to each one's own lattice, which tend to agree better than separate relaxations would. Our DFT code's energies are on a shifted 2×2×1 k-mesh, at a cutoff of 540 eV (510 in HSE06). Its search for lower electronic states was on for each of those points, which were closed shells, without spin.", "numerical_checks": "For 55 cases in AlN, GaN and ZnO, a cell of 1.5 or 2 times the area, with longer columns, changed 54 bindings by 0.012 eV on average (7% of their mean size, and 0.15 eV at most, though some under 0.04 eV rose by half or more), and one by 0.22 eV, or 46% (GaN's N vacancy with a charge of +3, which took another form in the wider cell). But the barrier through the defect, less the clean wall's, fell in 46 of the 47 that have one, on average by about 100% of its mean size, and in nine enough to change its sign. For three defects in PbTiO₃, at 2.25 times the area, those two changes were 27% and 87%. For six at HfO₂'s Pbca wall, at twice the area, they were 7% and 104%, and for a charged vacancy the second changed sign. At another of HfO₂'s (010) walls three bindings fell by 8 to 38%, most for a charged vacancy that had held the wall partway through a step. So barriers, and such bindings, hold only for the cell that is named. Other walls of fluorites, and the niobates, hadn't been compared so. In 16 cases VASP's bindings on the same structures differed by 4% on average. Three times as many shaken copies changed none of 15 defects in AlN, HfO₂ and PbTiO₃ by over 1 meV, but shakes can miss a lower form altogether. Only fluorites can have had such starts, and the method says if they did. ", "series": ["The 180° wall on (21-30), an IDB* with a kink every 2½ cells, whose step moves those kinks, in AlN, on its own relaxed lattice, with a defect at (0.333, 0.667, 0) of the non-polar parent's cell, in a supercell of 216 sites, changing the defect", "The 180° wall on (21-30), an IDB* with a kink every 2½ cells, whose step moves those kinks, in AlN, with Be in place of Al, with a charge of −1, at (0.333, 0.667, 0) of the non-polar parent's cell, changing the cell's width"], "lab_check": "No measured barrier or binding energy was found, nor any directly measured wall energy, so those are unchecked. The main method met five of six marks on walls' structure and gap, which were set beforehand. At GaN's (10-10) wall one domain's Ga layers lie 7.5 pm along c from the other's N layers, against a measured 8 ± 1 (7% less), and the wall expands by 4.7 pm, against 0 ± 4, which is the miss (1.7% of the planes' spacing; Labat et al., doi:10.1021/acsnano.5b03857). That plane is lower than (11-20), as is seen. The gap there is unchanged within 0.4%, where luminescence suggests a fall of 0.55% (arXiv:1607.04036). That met its mark only barely, so small changes of a gap shouldn't be trusted. In GaN with 31% Sc, the steps between facing columns are 2% larger for the metals, and 15% smaller for N, than those imaged in a film that its authors modelled at that share (arXiv:2312.08645).", "frame": "The wall lies in the xy plane, with the domain A above it and B below, and a step moves it upwards, so that B grows. From the non-polar parent, A's cations are shifted against its anions towards +x, and B's towards −x, and at a 90° wall both towards +z as well. A row is a line of atoms along x.", "meanings": "The binding energy is how far the lowest of the wall's places lies below the defect deep in the domain that it prefers. It's about zero or negative for a defect that repels the wall. The highest climb is the largest rise from any place to a later one as the wall passes, where steps beyond those calculated are taken to have the clean barrier.", "binding_energy_eV": {"r²SCAN+rVV10": 0.155, "r²SCAN": 0.156, "PBEsol": 0.14, "LDA": 0.144, "HSE06": 0.153}, "energy_deep_in_B_less_that_deep_in_A_eV": {"r²SCAN+rVV10": 0.0, "r²SCAN": 0.0, "PBEsol": 0.0, "LDA": 0.0, "HSE06": 0.0}, "clean_wall's_barrier_eV": {"r²SCAN+rVV10": 1.025, "r²SCAN": 1.027, "PBEsol": 0.94, "LDA": 0.976, "HSE06": 1.011}, "barrier_of_the_step_through_the_defect_upwards_and_downwards_eV": {"r²SCAN+rVV10": [0.911, 0.91], "r²SCAN": [0.91, 0.909], "PBEsol": [0.848, 0.848], "LDA": [0.876, 0.876], "HSE06": [0.9, 0.9]}, "highest_climb_to_pass_the_defect_upwards_and_downwards_eV": {"r²SCAN+rVV10": [1.203, 1.18], "r²SCAN": [1.208, 1.184], "PBEsol": [1.098, 1.08], "LDA": [1.139, 1.121], "HSE06": [1.187, 1.165]}, "agreement": "The methods agree on the sign of the defect's binding energy to the wall, and span 10% of the largest value. The methods agree on the sign of the barrier of the step through the defect, as the mean of its two directions, less the clean wall's, and span 22% of the largest value. The methods agree on the sign of the highest climb to pass the defect, in the harder direction, less the clean wall's barrier, and span 12% of the largest value.", "as_the_wall_passes": {"states": ["defect deep in A", "wall 3.4 Å below the defect", "top of band 1", "wall 2.4 Å below the defect", "top of band 2", "wall 1.4 Å below the defect", "top of band 3", "wall 0.3 Å below the defect", "top of band 4", "wall 0.7 Å above the defect", "top of band 5", "wall 1.7 Å above the defect", "top of band 6", "wall 2.7 Å above the defect", "top of band 7", "wall 3.7 Å above the defect", "defect deep in B"], "energies_eV": {"r²SCAN+rVV10": [0.0, -0.013, 1.011, 0.001, 0.853, -0.155, 0.864, -0.132, 0.779, -0.132, 0.886, 0.025, 1.043, 0.015, 1.049, 0.001, 0.0], "r²SCAN": [0.0, -0.013, 1.014, 0.002, 0.854, -0.156, 0.865, -0.133, 0.777, -0.133, 0.886, 0.027, 1.047, 0.016, 1.052, 0.001, 0.0], "PBEsol": [0.0, -0.01, 0.928, -0.001, 0.79, -0.14, 0.794, -0.121, 0.726, -0.121, 0.82, 0.019, 0.95, 0.011, 0.958, 0.002, 0.0], "LDA": [0.0, -0.01, 0.965, -0.001, 0.814, -0.144, 0.826, -0.125, 0.751, -0.125, 0.844, 0.019, 0.986, 0.011, 0.995, 0.002, 0.0], "HSE06": [0.0, -0.012, 0.999, 0.002, 0.843, -0.154, 0.852, -0.132, 0.768, -0.132, 0.874, 0.024, 1.027, 0.014, 1.034, 0.001, 0.0]}}, "in_r²SCAN+rVV10": {"clean_wall_energy_mJ_per_m2": 292, "single_domain": {"lattice_Å": {"a": 3.104, "c": 4.973}, "change_of_polarisation_as_the_wall_passes_by_Berry_phases_µC_per_cm2": 269.7}, "deep_in_A": {"Be in place of Al": {"distances_to_the_nearest_counter_ions_Å": [1.82, 1.83, 1.84, 1.84, 3.13], "Bader_charge": 1.73}, "furthest_move_of_a_host_atom": "N, by 0.06 Å"}, "deep_in_B": {"Be in place of Al": {"distances_to_the_nearest_counter_ions_Å": [1.82, 1.83, 1.84, 1.84, 3.13], "Bader_charge": 1.73}, "furthest_move_of_a_host_atom": "N, by 0.06 Å"}, "at_the_lowest_of_the_wall's_places": {"Be in place of Al": {"distances_to_the_nearest_counter_ions_Å": [1.8, 1.81, 1.84, 1.85, 3.14], "Bader_charge": 1.73}, "furthest_move_of_a_host_atom": "Al, by 0.09 Å"}}, "from_the_last_filled_level_to_the_first_empty_one_on_the_k-mesh_deep_in_A_deep_in_B_and_at_the_lowest_place_eV": {"about": "The charged sheet bends the bands across this cell, which can narrow these by 1 eV or more, and in a squat cell its images can widen them. So they're neither the crystal's gap nor a lone defect's level.", "r²SCAN+rVV10": [5.03, 5.03, 4.88], "HSE06": [5.79, 5.78, 5.63], "with_the_walls_and_no_defect": {"r²SCAN+rVV10": 5.59, "HSE06": 6.35}}, "structure_in_r²SCAN+rVV10": {"about": "The atoms within 3.9 Å of the defect at the lowest of the wall's places, in Å from it.", "atoms": ["Be 0.000 0.000 0.000", "N -0.601 1.676 0.283", "N -0.598 -1.154 1.262", "N -0.176 -0.589 -1.734", "N 1.850 -0.001 -0.004", "Al 1.699 -0.601 -1.740", "Al 2.420 -1.175 1.290", "Al 2.422 1.721 0.285", "Al -0.036 -0.595 2.949", "Al -2.470 1.703 0.275", "Al -2.471 -1.170 1.273", "Al -0.037 2.310 1.950", "Al -0.036 -2.910 0.948", "Al -0.052 2.890 -1.012", "N -3.143 -0.006 -0.011", "Al -0.716 -2.310 -2.096", "Al -0.736 0.565 -3.065", "N -0.623 1.161 3.342", "N 1.864 -0.599 3.012", "N 1.864 2.337 1.993", "N 1.858 -2.947 0.974", "N 1.868 2.921 -1.043", "N -0.157 2.322 -2.815", "N -0.619 -3.572 -0.704", "Al -3.199 -0.615 -1.776"]}, "run_times": ["r²SCAN+rVV10 relaxation of the unit cell in our DFT code, with starts or steps proposed by the learned potential PET-MAD, and its Berry phases (4 atoms): 26 s on 8 vCPUs (AMD EPYC).", "r²SCAN+rVV10 relaxations and elastic bands of a clean wall in our DFT code, with starts or steps proposed by the learned potential PET-MAD (108 atoms): 710 s on 8 vCPUs (AMD EPYC).", "r²SCAN+rVV10 single points in our DFT code, with a search for lower electronic states, 2 runs (108 to 216 atoms): 142 to 404 s each on 8 vCPUs (AMD EPYC).", "r²SCAN+rVV10 relaxations and elastic bands of the clean wall in the defect's cell, in our DFT code, with starts or steps proposed by the learned potential PET-MAD (216 atoms): 2,170 s on 16 vCPUs (AMD EPYC).", "r²SCAN+rVV10 relaxations of the defect with the wall at one place, in our DFT code, with starts or steps proposed by the learned potential PET-MAD, 10 runs (216 atoms): 111 to 226 s each on 16 vCPUs (AMD EPYC, Intel Xeon).", "r²SCAN+rVV10 relaxations in our DFT code, where the defect's forms at the wall's places differed, from each other's: 8 s on 16 vCPUs (AMD EPYC).", "r²SCAN+rVV10 elastic bands of one step of the wall, in our DFT code, with starts or steps proposed by the learned potential PET-MAD, 7 runs (216 atoms): 606 to 1,140 s each on 16 vCPUs (AMD EPYC, Intel Xeon).", "r²SCAN relaxation of the unit cell in our DFT code, with starts or steps proposed by the learned potential PET-MAD, and its Berry phases (4 atoms): 22 s on 8 vCPUs (AMD EPYC).", "r²SCAN single points in our DFT code, with a search for lower electronic states (216 atoms): 356 s on 8 vCPUs (AMD EPYC).", "PBEsol relaxation of the unit cell in our DFT code, with starts or steps proposed by the learned potential PET-MAD, and its Berry phases (4 atoms): 20 s on 8 vCPUs (AMD EPYC).", "PBEsol single points in our DFT code, with a search for lower electronic states (216 atoms): 223 s on 8 vCPUs (AMD EPYC).", "LDA relaxation of the unit cell in our DFT code, with starts or steps proposed by the learned potential PET-MAD, and its Berry phases (4 atoms): 17 s on 8 vCPUs (AMD EPYC).", "LDA single points in our DFT code, with a search for lower electronic states (216 atoms): 212 s on 8 vCPUs (AMD EPYC).", "HSE06 relaxation of the unit cell in our DFT code, with starts or steps proposed by the learned potential PET-MAD (4 atoms): 19 s on 8 vCPUs (AMD EPYC).", "HSE06 single points in our DFT code, with a search for lower electronic states, 2 runs (216 atoms): 95 to 178 s each on one H200.", "r²SCAN+rVV10 single points in our DFT code, with a search for lower electronic states (216 atoms): 564 s on 16 vCPUs (AMD EPYC).", "r²SCAN single points in our DFT code, with a search for lower electronic states (216 atoms): 449 s on 16 vCPUs (AMD EPYC).", "PBEsol single points in our DFT code, with a search for lower electronic states (216 atoms): 258 s on 16 vCPUs (AMD EPYC).", "LDA single points in our DFT code, with a search for lower electronic states (216 atoms): 355 s on 16 vCPUs (AMD EPYC)."]}